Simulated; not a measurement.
{"formula": "MgSb2O2(PO4)2", "space_group": "P1", "property": "spin–orbit splittings at the band edges", "method": {"name": "r²SCAN with spin–orbit coupling", "program": "dft", "known_error": "In our tests on 11 semiconductors with no atom heavier than tellurium, r²SCAN's split-off energies were typically 5% under the measured ones (in Carrier and Wei, arXiv:cond-mat/0403409), while its gaps are usually too narrow, and its spin splittings have had only one test against measurement (Sakano et al., arXiv:1205.3005)."}, "notes": ["The bands, and so the gap, were made self-consistent with spin–orbit coupling, with no atom moved.", "Coordinates of k are in the reciprocal axes of the conventional cell.", "The remaining notes are on the crystal's structure and ground state.", "The gap in r²SCAN is typically 20 to 30% too narrow, by our tests."], "caution": "The crystal's structure or ground state is in some doubt; see the notes after the results.", "structure": {"cell": {"a": 5.412, "b": 5.403, "c": 7.944, "alpha": 105.78, "beta": 108.21, "gamma": 93.18}, "sites": [["Mg", "1a", 0, 0, 0], ["Sb", "1a", 0.2627, 0.5949, 0.7933], ["Sb", "1a", 0.2805, 0.6499, 0.3492], ["P", "1a", 0.5624, 0.2006, 0.0175], ["P", "1a", 0.9112, 1.0099, 0.5657], ["O", "1a", 0.017, 0.8879, 0.7267], ["O", "1a", 0.0559, 0.9284, 0.4254], ["O", "1a", 0.1518, 0.6816, -0.0003], ["O", "1a", 0.342, 0.5389, 0.5716], ["O", "1a", 0.3587, 0.2132, 0.1107], ["O", "1a", 0.5015, 0.3497, 0.87], ["O", "1a", 0.5719, 0.9079, 0.9093], ["O", "1a", 0.6156, 0.9263, 0.4713], ["O", "1a", 0.8485, 0.2858, 0.1429], ["O", "1a", 0.9533, 0.3065, 0.6511]], "relaxed_in": "r²SCAN", "starting_structure": "a calculated one from the Materials Project"}, "values": {"r²SCAN_gap_without_the_coupling_eV": 3.08, "r²SCAN_gap_with_the_coupling_eV": 3.07, "valence_top_at": "near k = (0.38, 0.04, 0.17)", "conduction_bottom_at": "zone-boundary point k = (0, 0, 0.5)", "valence_spin_splitting_meV": 5, "conduction_spin_splitting_meV": 0, "conduction_spin_splitting_coefficient_α_eV_Å": 0.1}, "ground_state": {"method": "r²SCAN", "program": "dft", "energy_above_hull_meV_per_atom": 125, "magnetic_order": "none"}, "notes_on_the_results": {"notes": ["Without the coupling, neither edge is a threefold level that lies clear of the other bands, so no split-off energy is given.", "Spins at the valence edge: the band's two branches lie 5.2 meV apart. The edge lies 0.186 Å⁻¹ from the zone-boundary point k = (0.5, 0, 0), where time reversal makes them meet, and 6.7 meV higher than the band there. That is more than the splitting, so the edge has been moved by something else, and no linear coefficient describes it.", "Spins at the conduction edge: the band's two branches lie within 1 meV of each other. Near the zone-boundary point k = (0, 0, 0.5) they part by 2αk, with a linear coefficient α of 0.10 eV Å roughly along [0 1 2], 0.06 roughly along [3 3 1], and next to nothing at right angles to both. The spins mix Rashba's pattern with a radial one. Their component along any one axis makes up at most 73% of their squared length, with each direction of k weighted by its splitting squared. Rashba's pattern makes up 83% of the spins' squared length, with the same weights.", "The remaining notes are on the crystal's structure and ground state.", "Learned potentials relaxed some other structures of this formula and put them higher, and DFT didn't calculate them, so one may still be lower."]}, "run_times": {"this_property": ["r²SCAN+SOC single point with band energies (15 atoms, 54 k-points, with a search for the band edges over many further k-points): 51 s on 16 vCPUs (AMD EPYC)."]}}